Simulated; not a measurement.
{"formula": "C28H28P6", "space_group": "P-1", "property": "Bader charges", "method": {"name": "r²SCAN+rVV10, with Bader's analysis of the density", "program": "our DFT code", "known_error": "In our tests on over 100 crystals, our DFT code's and VASP's mean charges of an element differed by 0.01 e in the median, and by about 0.3 e at most, in perchlorates, where our DFT code's match a calculation with all the electrons."}, "notes": ["Sites are numbered by element in the order of the structure's list, and are given only where an element's atoms differ by 0.05 e or more.", "A Bader charge is not an oxidation state: in a salt it's usually smaller, and in an alloy it also counts how the atoms share the space.", "Our own script averages the atoms' charges, and gives any maximum of the density on a bond between two like atoms of a non-metal or metalloid to those atoms.", "The remaining notes are on the crystal's structure and ground state.", "In a crystal of molecules, the gap in r²SCAN+rVV10 was typically 35 to 45% narrower than by G₀W₀ in our tests."], "structure": {"cell": {"a": 7.84, "b": 9.343, "c": 9.648, "alpha": 97.13, "beta": 102.44, "gamma": 105.36}, "sites": [["C", "2i", 0.0101, 0.2458, 0.3705], ["C", "2i", 0.0393, 0.7209, 0.2499], ["C", "2i", 0.0526, 0.432, 0.8097], ["C", "2i", 0.0639, 0.1785, 0.7402], ["C", "2i", 0.0545, 0.8495, 0.926], ["C", "2i", 0.1239, 0.1989, 0.1612], ["C", "2i", 0.1553, 0.2459, 0.3095], ["C", "2i", 0.1697, 0.8012, 0.7166], ["C", "2i", 0.2001, 0.8496, 0.8654], ["C", "2i", 0.2428, 0.4825, 0.8559], ["C", "2i", 0.2539, 0.2297, 0.7869], ["C", "2i", 0.2926, 0.622, 0.5152], ["C", "2i", 0.3441, 0.3819, 0.8443], ["C", "2i", 0.3597, 0.6427, 0.3801], ["H", "2i", 0.0041, 0.9406, 0.3051], ["H", "2i", 0.0227, 0.487, 0.179], ["H", "2i", 0.0374, 0.2805, 0.4867], ["H", "2i", 0.0807, 0.8877, 0.0411], ["H", "2i", 0.1433, 0.5785, 0.4868], ["H", "2i", 0.2378, 0.198, 0.1145], ["H", "2i", 0.294, 0.2807, 0.3781], ["H", "2i", 0.3116, 0.6015, 0.9007], ["H", "2i", 0.3122, 0.5364, 0.3012], ["H", "2i", 0.3316, 0.1503, 0.7777], ["H", "2i", 0.3389, 0.8867, 0.9346], ["H", "2i", 0.3453, 0.5397, 0.5686], ["H", "2i", 0.4923, 0.4219, 0.8799], ["H", "2i", 0.5095, 0.6787, 0.4047], ["P", "2i", 0.2897, 0.7913, 0.2923], ["P", "2i", 0.35, 0.9591, 0.4926], ["P", "2i", 0.3719, 0.8035, 0.6494]], "relaxed_in": "r²SCAN+rVV10", "starting_structure": "a measured one from the Crystallography Open Database"}, "values": {"mean_charges_e": {"C": -0.19, "H": 0.05, "P": 0.67}, "charges_of_unlike_sites_e": {"C1": -0.04, "C2": -0.63, "C3": -0.04, "C4": -0.04, "C5": -0.03, "C6": -0.05, "C7": -0.05, "C8": -0.6, "C9": -0.05, "C10": -0.05, "C11": -0.04, "C12": -0.51, "C13": -0.05, "C14": -0.53, "P1": 1.06, "P2": -0.07, "P3": 1.02}, "mean_basin_volumes_Å3": {"C": 11.4, "H": 6.7, "P": 22.0}}, "ground_state": {"method": "r²SCAN+rVV10", "program": "our DFT code", "energy_above_hull_meV_per_atom": 142, "magnetic_order": "none"}, "notes_on_the_results": {"notes": ["The basins leave out 2% of the cell, where the density is under 0.001 electrons per bohr³."]}, "run_times": {"this_property": ["Our DFT code, r²SCAN+rVV10 single point with Bader charges (62 atoms, 60 k-points): 33 s on 16 vCPUs (AMD EPYC)."]}}